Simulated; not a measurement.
{"film": "amorphous In–Ga oxide (In:Ga = 1:5)", "defect": "one H in an oxygen vacancy", "method": "Plane-wave PAW DFT in VASP 6.6.1, with the potentials In_d, Ga_d_GW, Zn, O and H, at 450 eV, in a periodic amorphous cell of about 72 metal atoms, made self-consistent at the one k-point (¼, ¼, ¼). Each run begins with a rough one in PBEsol, which in a charged cell gives a BRMIX warning, as it starts from neutral atoms. Every run is a single point at a structure that r²SCAN relaxed in our DFT code, in a cell that a learned potential had quenched. A defect's structure is a minimum from a search about one site. It needn't be the lowest there, nor its charge the stable one. The cell has one defect for about 100 O, and a uniform background cancels any charge. Its O are matched to the perfect film's by the least movement, which also names any vacant site, and a distance from the defect is from the nearest of that site and its H. r²SCAN and LAK are meta-GGAs, and HSE06 is a screened hybrid. A shift is a core electron's binding energy, as XPS sees it, less its element's mean in the perfect cell. An initial-state shift has no hole, and is that of the depth of r²SCAN's 1s level, for the metals too. A shift with the hole comes from the cost in total energy of taking an electron from one atom's O 1s, In 3d, Ga 2p or Zn 2p shell and out of the cell, while the valence electrons relax, without spin, and the atoms and the other core electrons are held. That cost less the 1s level's depth is set against its mean over eight O, or two atoms of that metal, drawn at random from the perfect cell, and the difference is added to the initial-state shift. A defect's cell is aligned with the perfect one on the levels of the half of the atoms that lie furthest from the defect. The atoms described are any hydroxyl's O, the nearest metal to any H on metal and, where electrons are trapped, the nearby metal or pair of metals whose spheres gain most s electrons in r²SCAN. Beside an H, those must also match the metals that hold the electrons in our DFT code. If that leaves no O or no metal, the most changed one is added, which is that within 4 Å whose 1s level the defect moves most, up or down. In, Ga and Zn count as bonded to O within 2.65, 2.35 and 2.5 Å, and to H within 2.45, 2.2 and 2.25, and H to O within 1.3.", "film's_making": "The film is modelled by 8 cubic, periodic and stoichiometric cells of 180 atoms, with no surface and no hydrogen of their own. A learned potential cooled each from a melt, at 10 K/ps from 1,900 to 700 K, at no pressure. r²SCAN relaxed the cells to zero pressure, though a cube keeps a shear stress of about 1 GPa, and aged them: it put a vacancy (neutral, and +2) or a proton at each O, or a hydride beside each metal atom, relaxed, undid that and relaxed again, and kept any form that was over 0.04 eV lower with no O–O or metal–metal bond. A wider search can still find lower ones. A sputtered or ALD film isn't made so, and its structure may differ.", "known_errors": "An initial-state shift can have the wrong sign beside a defect: in our first 450 or so defects, r²SCAN's hole added 0.4 to 1.0 eV at a hydroxyl, and took 0.3 to 1.0 eV from a metal with trapped electrons, 0.2 ± 0.1 from a hydride's metal and 0.1 ± 0.2 from an O beside a vacancy. Beside a charged defect that was alone, with no free carriers, the shifts would be roughly 0.2 eV higher for each positive charge and lower for each negative one, which can be 100% of them, and that isn't added. The few drawn atoms leave the zero of the shifts with a hole unsure by about 0.04 eV, or 8% of a shift of 0.5 eV. In five defects' cells, a cutoff of 600 eV or four k-points moved r²SCAN's shifts by at most 0.01 eV, or 2% of their mean size. Between gases, such shifts were within about 5% of those of PySCF with all electrons, though each metal had only two or three gases. No larger cell was tried, and no second code has repeated a film.", "lab_check": "Against hydroxyls' measured O 1s shifts in eight crystalline hydroxides and oxyhydroxides, r²SCAN's were 14% (0.16 eV) off on average, mostly too small, which passes our bar of 25%. LAK's and HSE06's were 12% off. In amorphous InGaZnO₄, ZnGa₂O₄ and ZnAl₂O₄, seven separations of O 1s from a metal's line, less the same in that metal's own oxide, were 92% (0.23 eV) off in r²SCAN, which misses that bar, though the sources themselves scatter by 0.1 to 0.3 eV. The shifts of metal–metal bonds in GaSe and InSe had the right sign and were 33% too small, but are too few for a test. No shift at a vacancy or a hydride was checked.", "series": "XPS shifts: single H atoms in oxygen vacancies in amorphous In–Ga oxide (In:Ga = 1:5)", "cell": {"name": "cell 2, site 125", "atoms_with_no_defect": "In12 Ga60 O108", "side_Å": 12.98, "film's_density_g/cm³": 5.5}, "charge": "+1", "hydrogen_is": "H on metal", "metals_about_the_vacant_site_in_the_perfect_film": "Ga3", "atoms_within_4_Å_of_the_defect_or_described_below,_by_their_numbers_in_this_cell,_xyz_in_Å": "the vacant site: 0.10 -0.09 -0.24; H 179: 0.00 0.00 0.00; Ga 35: -1.09 -0.75 0.97; Ga 48: 1.16 1.19 0.57; Ga 57: 1.56 -1.09 -1.53; O 117: 2.05 0.63 -1.14; O 125: -0.05 -1.30 -2.48; O 112: -2.64 -0.36 0.10; O 126: -0.30 1.98 1.82; O 132: 1.76 -2.27 -0.16; O 104: 2.26 0.24 1.69; O 96: -0.61 -0.53 2.75; O 162: -0.88 -2.54 1.31; O 109: 1.41 2.94 0.19; Ga 64: -1.52 -2.43 -2.23; Ga 51: -0.69 1.16 3.47; O 101: -0.33 1.45 -3.62; Ga 40: -0.32 -0.35 -4.07; In 10: 3.29 -1.72 1.34; Ga 55: -0.28 3.73 1.14; Ga 29: -3.64 -0.33 -1.53; O 115: -1.32 -3.75 -0.97; O 100: 2.80 -1.58 -2.78", "atoms": [{"line": "O 1s of atom 117", "is": "the most changed O within 4 Å", "neighbours_(and_how_many_O_each_metal_has)": "Ga at 1.83 Å (4 O), Ga at 1.90 Å (4 O), Ga at 2.01 Å (4 O)", "from_the_defect_Å": 2.27, "in_the_perfect_film": "Ga at 1.82 Å (4 O), Ga at 1.87 Å (5 O), Ga at 2.01 Å (5 O)", "moved_from_there_Å": 0.24, "initial-state_shift_in_r²SCAN_eV": 0.44, "of_which_the_change_from_the_perfect_film_eV": 0.85, "shift_with_the_hole_eV": {"r²SCAN": 0.41, "LAK": 0.43, "HSE06": 0.43}}, {"line": "Ga 2p of atom 35", "is": "the nearest metal to an H on metal", "neighbours": "O at 1.83, 1.84 and 1.85 Å; H at 1.63 Å; nearest metal Ga at 2.75 Å", "from_the_defect_Å": 1.63, "in_the_perfect_film": "O at 1.80, 1.84, 1.86 and 1.87 Å; nearest metal Ga at 2.76 Å", "moved_from_there_Å": 0.06, "initial-state_shift_in_r²SCAN_eV": 0.49, "of_which_the_change_from_the_perfect_film_eV": 0.75, "shift_with_the_hole_eV": {"r²SCAN": 0.32, "LAK": 0.29, "HSE06": 0.32}}], "other_atoms_within_4_Å": {"columns": "the atom (and its neighbours), its distance from the defect in Å, its initial-state shift in r²SCAN, and the change in that from the perfect film, in eV", "rows": ["Ga 48 (4 O and 1 H, was 5 O) 1.75 0.43 0.80", "Ga 57 (4 O, was 5 O) 2.18 0.36 0.55", "O 125 (Ga3) 2.54 1.24 0.47", "O 112 (InGa2) 2.67 0.19 0.24", "O 126 (Ga3) 2.70 0.14 0.36", "O 132 (In2Ga) 2.74 0.23 0.36", "O 104 (InGa2) 2.83 0.17 0.26", "O 96 (Ga3) 2.86 -0.14 0.17", "O 162 (InGa3) 2.99 -0.23 0.11", "O 109 (Ga3) 3.26 -0.24 0.12", "Ga 64 (4 O) 3.47 0.48 0.13", "Ga 51 (4 O) 3.73 -0.19 0.13", "O 101 (Ga3) 3.74 1.01 0.00", "Ga 40 (4 O) 3.85 0.59 0.16", "In 10 (6 O) 3.91 -0.19 0.12", "Ga 55 (5 O) 3.91 -0.03 0.11", "Ga 29 (4 O) 3.96 -0.03 0.08", "O 115 (InGa3) 3.99 0.25 0.06", "O 100 (Ga3) 3.99 0.51 0.45"]}, "initial-state_shifts_in_r²SCAN_of_the_cell's_107_O": {"mean_change_from_the_perfect_film_of_the_12_within_4_Å_eV": 0.29, "greatest_eV": {"here": 1.24, "at_the_same_sites_in_the_perfect_film": 1.13}, "number_over_+0.8_eV": {"here": 3, "at_the_same_sites_in_the_perfect_film": 2}}, "rough_addition_to_the_shifts_beside_the_defect_if_it_were_alone,_with_no_background_or_free_carriers,_as_a_point_charge_in_the_film's_calculated_static_permittivity_eV": 0.22, "mean_seconds_for_one_hole_on_16_vCPUs,_with_the_last_two_starting_from_r²SCAN's_orbitals": {"the start in PBEsol": 246, "r²SCAN": 444, "LAK": 464, "HSE06": 2930}, "run_times": ["r²SCAN ground state, with core levels and field gradients, in VASP, 2 runs (180 atoms): 617 to 622 s each on 16 vCPUs (Intel Xeon).", "single points with a core hole in r²SCAN, then LAK, then HSE06, in VASP, 2 runs (180 atoms): 3,572 to 4,597 s each on 16 vCPUs (Intel Xeon).", "LAK ground state, with core levels and field gradients, in VASP (180 atoms): 672 s on 16 vCPUs (Intel Xeon).", "HSE06 ground state, with core levels and field gradients, in VASP (180 atoms): 3,672 s on 16 vCPUs (AMD EPYC)."]}